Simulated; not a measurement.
{"formula": "Ba2MnTiSe6", "space_group": "P-3m1", "property": "phonon spectrum", "method": {"name": "harmonic phonons by finite displacements in r²SCAN+rVV10", "program": "Our DFT code for the forces and phonopy 4.13 for the interpolation, with our own scripts for the force constants and sums", "known_error": "In our tests of r²SCAN, 11 of 136 crystals with a measured structure had an imaginary mode, and in 7 crystals whose lowest mode was at 20i to 73i cm⁻¹, VASP's lay within 9 cm⁻¹ of it."}, "notes": ["The force constants are from frozen waves at 6 distinct wavevectors, on a superlattice that is at least 11 Å across. The softest waves were calculated again with more k-points.", "Its magnetic state has less symmetry than its space group, as has any distortion that comes with it, which can split modes, and where it makes two kinds of one named point, the softer is listed.", "The electrons are smeared by 0.15 eV, which weakens any anomaly that comes from the Fermi surface.", "The zone's boundary is listed only where a wave doubles the cell.", "The k-points can move a metal's low modes far: in our tests a denser mesh raised one by half in one metal, and made a large imaginary one real in another.", "A negative frequency is an imaginary one.", "The remaining notes are on the crystal's structure and ground state.", "r²SCAN+rVV10 can give a metal moments that are too large, or that the real one lacks, and can choose the wrong order."], "caution": "Some of these results are doubtful; see the notes after them.", "structure": {"cell": {"a": 6.996, "c": 5.996}, "sites": [["Ba", "2d", "1/3", "2/3", 0.2339], ["Mn", "1a", 0, 0, 0], ["Ti", "1b", 0, 0, 0.5], ["Se", "6i", 0.1669, 0.8331, 0.758]], "relaxed_in": "r²SCAN+rVV10", "starting_structure": "a calculated one, made by putting other elements into a structure from the Materials Project or the Crystallography Open Database and relaxing it with the learned potential PET-OMat"}, "values": {"has_imaginary_modes": true, "most_imaginary_frequency_cm-1": -24, "most_imaginary_at": "M", "highest_frequency_cm-1": 303, "optical_frequencies_at_gamma_cm-1": [30, 35, 39, 48, 54, 54, 56, 56, 66, 67, 107, 107, 108, 108, 111, 121, 122, 145, 146, 164, 164, 169, 171, 210, 253, 255, 303], "frequencies_at_zone_boundary_cm-1": {"M": [-24, 22, 46, 46, 47, 48, 54, 68, 69, 75, 78, 87, 89, 102, 104, 104, 119, 120, 123, 127, 146, 156, 160, 160, 167, 177, 201, 255, 274, 286], "A": [14, 15, 18, 39, 40, 48, 49, 61, 63, 63, 63, 63, 112, 112, 113, 120, 127, 129, 132, 132, 137, 137, 182, 183, 184, 201, 237, 238, 270, 272], "L": [38, 40, 42, 48, 49, 59, 59, 65, 74, 76, 79, 87, 103, 104, 109, 121, 122, 135, 136, 138, 143, 150, 176, 188, 192, 217, 232, 238, 245, 254]}, "dispersion_cm-1": {"(ζ, 0, 0)": {"ζ = 0": [0, 0, 0, 30, 35, 39, 48, 54, 54, 56, 56, 66, 67, 107, 107, 108, 108, 111, 121, 122, 145, 146, 164, 164, 169, 171, 210, 253, 255, 303], "ζ = 1/4*": [-14, 22, 34, 42, 46, 49, 51, 55, 61, 64, 69, 72, 77, 105, 105, 109, 111, 116, 122, 124, 145, 151, 160, 163, 168, 175, 205, 255, 266, 294], "ζ = 1/2": [-24, 22, 46, 46, 47, 48, 54, 68, 69, 75, 78, 87, 89, 102, 104, 104, 119, 120, 123, 127, 146, 156, 160, 160, 167, 177, 201, 255, 274, 286]}, "(ζ, ζ, 0)": {"ζ = 0": [0, 0, 0, 30, 35, 39, 48, 54, 54, 56, 56, 66, 67, 107, 107, 108, 108, 111, 121, 122, 145, 146, 164, 164, 169, 171, 210, 253, 255, 303], "ζ = 1/3*": [-26, 42, 43, 46, 50, 50, 70, 71, 73, 74, 76, 77, 88, 102, 107, 107, 117, 117, 125, 125, 151, 152, 155, 166, 171, 171, 198, 268, 268, 282], "ζ = 1/2": [-22, 20, 45, 47, 47, 47, 54, 66, 68, 76, 77, 86, 87, 102, 104, 104, 119, 120, 123, 126, 146, 156, 160, 160, 165, 177, 199, 254, 273, 288]}, "(0, 0, ζ)": {"ζ = 0": [0, 0, 0, 30, 35, 39, 48, 54, 54, 56, 56, 66, 67, 107, 107, 108, 108, 111, 121, 122, 145, 146, 164, 164, 169, 171, 210, 253, 255, 303], "ζ = 1/4*": [-8, -4, 23, 42, 49, 53, 53, 57, 59, 60, 66, 66, 75, 101, 102, 120, 121, 125, 126, 141, 144, 144, 170, 171, 173, 188, 217, 247, 248, 300], "ζ = 1/2": [14, 15, 18, 39, 40, 48, 49, 61, 63, 63, 63, 63, 112, 112, 113, 120, 127, 129, 132, 132, 137, 137, 182, 183, 184, 201, 237, 238, 270, 272]}}, "density_of_states": {"bin_width_cm-1": 20, "percent_of_modes": [1, 6, 16, 15, 5, 10, 13, 8, 7, 4, 3, 2, 5, 3, 2, 0], "percent_imaginary": 0.4}, "mean_frequency_cm-1": null, "zero_point_energy_meV_per_atom": null, "vibrational_entropy_J_per_K_mol_atoms": null, "isochoric_heat_capacity_J_per_K_mol_atoms": null}, "ground_state": {"method": "r²SCAN+rVV10", "program": "our DFT code", "energy_above_hull_meV_per_atom": 33, "magnetic_order": "antiferromagnetic"}, "notes_on_the_results": {"notes": ["There are imaginary modes at 2 of the 6 wavevectors that were calculated. The lowest calculated mode is 24i cm⁻¹ at M. It has 84% of its kinetic energy on Se, and moves the atoms mostly along c. Se moves furthest. So in r²SCAN the crystal would distort at 0 K, but that functional can invent such a mode in a magnetic metal. In our test it gave a stable ferromagnet (hcp Co) a mode of about 250i cm⁻¹ in two codes, where PBEsol has a real one at 266 cm⁻¹.", "The sums over the modes don't count as values, since they need every mode to be real. With every imaginary mode, which is 0.4% of all, taken as a real one of the same size, the sums over the zone give a mean frequency of 120 cm⁻¹, a zero-point energy of 22.3 meV per atom, and at 298 K an entropy of 43.7 and a heat capacity of 24.1 J/(K·mol of atoms).", "It's calculated as a metal, without LO–TO splitting, so if the real crystal has a gap, the top of each band of modes may be too low.", "The forces are those of its calculated antiferromagnetic order at 0 K.", "The dispersion's lines are in the reciprocal axes of the conventional cell, and run from Γ up to the wave that doubles the primitive cell. A point with * is interpolated, which is least sure for the lowest branches, and can make a real mode imaginary. A mode with * that lies below the lowest calculated one may be the interpolation's own error. The moments make some equivalent directions unlike. Each line is only one of those, and its indices don't say which.", "The remaining notes are on the crystal's structure and ground state.", "A non-collinear magnetic order, of which none was calculated, is likely to be lower.", "The ground state's bands, in r²SCAN+rVV10, touch or overlap only slightly, and that functional can close a real gap."]}, "run_times": {"this_property": ["Our DFT code, r²SCAN+rVV10 single point, 115 runs (spin-polarised): from 41 s (20 atoms, 128 k-points) to 5.2 min (40 atoms, 180 k-points) on 16 vCPUs (AMD EPYC), summing to 4.5 h.", "phonopy, phonon spectrum and thermal properties from given force constants (10 atoms): 2 s on 4 vCPUs (AMD EPYC).", "phonopy, phonon density of states from given force constants (10 atoms): 1 s on 4 vCPUs (AMD EPYC).", "phonopy, phonon dispersion from given force constants (10 atoms): 2 s on 4 vCPUs (AMD EPYC).", "Together these used 72 vCPU-hours."]}}